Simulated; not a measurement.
{"property": "hyperfine couplings of a paramagnetic defect, as ESR and ENDOR would see them", "host": "β-Ga₂O₃", "formula": "Ga2O3", "defect": "Zr on a site of Ga next to an interstitial O", "symbol": "Zr_Ga–O_i", "charge": 0, "spin_S": "1/2", "lies_on": "site 2 of Ga's 2 kinds (6 O at a mean 2.00 Å in the crystal)", "method": "Every coupling is calculated by DFT, and not measured, in the plane-wave PAW program VASP 6.6.1 (a patched build), with the tensors as in Szász, Hornos, Marsman and Gali (Phys. Rev. B 88, 075202). Each is under its method's name: the screened hybrid HSE06; DD-PBE0, an unscreened hybrid with a share of 1/ε∞ = 0.265 of exact exchange (with ε∞ from r²SCAN in our DFT code); the meta-GGA r²SCAN; or the GGA PBEsol. With less exact exchange a trapped carrier tends to spread further. The cell has 170 sites, on r²SCAN's lattice from our DFT code, with the Γ point alone, a cutoff of 405 eV and the PAW files Ga_d_GW, O and Zr_sv_GW. The starting structure and the spin came from an earlier search over sites, shapes and spins, in r²SCAN and HSE06 in our DFT code. HSE06 relaxed it at that spin, aiming at forces under 0.05 eV/Å. Each method was then made self-consistent at that one structure and spin, from HSE06's orbitals. The contact term includes VASP's perturbative term for the core's polarisation at O, which VASP finds with a GGA's potential in every method. It leaves out the frozen core's polarisation at Ga and Zr. The calculation is scalar-relativistic, with no spin–orbit coupling, and so has no g shift and no orbital term. It has no vibrations either. Nuclear spins, moments and abundances are from EasySpin's table, after Stone (IAEA INDC(NDS)-0658 and 0650).", "lab_check": "For nuclei other than transition-metal guests' own, the method passed its check against 73 measured couplings of 45 centres: HSE06's median error in a coupling's size was 7%, with 65 within 30%. DD-PBE0's was 7%, r²SCAN's 10% and PBEsol's 19%. HSE06's median error in 16 measured quadrupole couplings' sizes was 8%, and 58 of 71 centres had the point group of their source's model. Signs weren't checked, and many of the measured values were read from abstracts or from others' tables. Another 8 measured centres have no finished calculation.", "known_error": "In tests in HSE06 on a few centres, the largest coupling of the atom with the most spin changed by up to 7% in a cell twice as large (5 centres, in SiC, AlN, Si₃N₄ and HfO₂), by up to 3% with a higher cutoff and finer grids (9 centres), and by under 1% when relaxed further (10). In the first two of those tests, weaker couplings changed by up to 11% and 6%. All of those were at the Γ point. For five more centres in smaller cells of InGaZnO₄, In₂O₃ and ZnO, three of them at a mean-value point, the higher cutoff and finer grids changed none by over 4%. In narrower gaps the spin reaches further, and the errors are larger: for Se⁺ in Si, in PBEsol, 512 sites on a mesh changed the nearest Si's coupling by about 20%, and a weaker one by over a factor of two. Each PAW file was tested on a few small radicals or free ions, against all-electron X2C in PySCF in the same functional, with the coupling's operator by our own code. Each isotope below has VASP's error in a for the worst test with s-like spin, and for the worst with pure p or d spin, whose a comes from polarisation alone, where there was such a test. Those errors are percentages of the all-electron HSE06 value, and a positive one lies on the side away from zero. With p or d spin, much of r²SCAN's and PBEsol's difference from HSE06 in a is this error in the core's treatment, so b and the atoms' spins compare the functionals more fairly. The field gradients weren't tested in that way. Quadrupole couplings of B, Zn, Ga, Ge and In may be somewhat off. Searching 61 defects again, with three times the random moves, found a lower state at 7 of their 183 stable charges (4%).", "definitions": "Couplings are for H = S·A·I, with the state's whole spin S, and include the sign of the isotope's magnetic moment. The isotropic part a is the contact term. The axial part b is half of the dipolar principal value of largest size, so an axial tensor has a + 2b along its axis and a − b across it. At g = 2, 28.0 MHz splits a line by 1 mT. Vzz is the electric field gradient's principal value of largest size, and η is |Vxx − Vyy|/|Vzz|. In the methods other than HSE06, b and Vzz are from the principal values whose axes lie nearest to HSE06's. An atom's spin is the net spin, in electrons, of all the space that is nearer to it than to any other atom, so a vacancy's is shared among its neighbours. The parts by angular momentum are those within its PAW sphere, which misses much of a diffuse orbital and can take in some of a neighbour's. Places are in Å from the defect's middle. They and the axes are in the Cartesian frame of the primitive cell below. A small v is a vacancy.", "notes": ["In the search this charge was never the lowest, at any Fermi level in the gap, so it would be seen only out of equilibrium, as after light or irradiation.", "A small a of Zr is rough, and wasn't used in finding the point group. The couplings were calculated with VASP's fine grid doubled. "], "structure_in_HSE06": {"in_words": "One O lies between the sites, with 2 Ga at 2.00 to 2.38 Å, 2 O at 2.05 to 2.19 Å and 1 Zr at 2.08 Å. One Zr lies on a 6-fold site of Ga, with 7 O at 2.05 to 2.24 Å. Those two atoms are 2.08 Å apart.", "atoms_as_element_x_y_z_spin": ["O -0.61 -0.35 0.77 0.63", "Zr 0.61 0.35 -0.77 -0.01", "Ga 0.71 -1.14 2.05 -0.01", "O 1.03 -1.42 0.19 0.26", "O 0.34 2.09 0.29 0.00", "O 2.68 0.43 -0.61 0.00", "O -1.33 0.43 -1.66 0.00", "O -2.48 0.47 1.56 0.13", "O 0.81 -1.15 -2.40 0.00", "O 0.81 1.95 -2.33 0.00", "Ga -2.62 0.39 -0.27 -0.01"]}, "spin_on_all_atoms_by_element": {"HSE06": {"Ga": -0.02, "O": 1.03, "Zr": -0.01}, "DD-PBE0": {"Ga": -0.02, "O": 1.04, "Zr": -0.01}, "r²SCAN": {"Ga": -0.02, "O": 1.03, "Zr": -0.01}, "PBEsol": {"Ga": -0.01, "O": 1.02, "Zr": -0.01}}, "isotopes": {"¹⁷O": {"I": "5/2", "γ/2π_MHz/T": -5.774, "Q_barn": -0.0256, "natural_abundance_percent": 0.038, "tests_on_radicals": {"with s-like spin": {"all_electron_a_in_HSE06_MHz": -275, "VASP's_error_percent": {"HSE06": 3, "r²SCAN": 15, "PBEsol": 6}}, "with pure p spin": {"all_electron_a_in_HSE06_MHz": -58.8, "VASP's_error_percent": {"HSE06": 5, "r²SCAN": 69, "PBEsol": 19}}, "VASP's_error_in_b_in_HSE06_percent": 2}}, "⁹¹Zr": {"I": "5/2", "γ/2π_MHz/T": -3.975, "Q_barn": -0.176, "natural_abundance_percent": 11.22, "tests_on_radicals": {"with pure d spin": {"all_electron_a_in_HSE06_MHz": 241, "VASP's_error_percent": {"HSE06": 16, "r²SCAN": 58}}, "with s-like spin": {"all_electron_a_in_HSE06_MHz": -255, "VASP's_error_percent": {"HSE06": -12, "r²SCAN": -9, "PBEsol": -10}}, "VASP's_error_in_b_in_HSE06_percent": 0}}, "⁶⁹Ga": {"I": "3/2", "γ/2π_MHz/T": 10.248, "Q_barn": 0.171, "natural_abundance_percent": 60.108, "tests_on_radicals": {"with s-like spin": {"all_electron_a_in_HSE06_MHz": 1783, "VASP's_error_percent": {"HSE06": -1, "r²SCAN": -3, "PBEsol": 0}}, "with pure p spin": {"all_electron_a_in_HSE06_MHz": -310, "VASP's_error_percent": {"HSE06": 22, "r²SCAN": 31, "PBEsol": 5}}, "VASP's_error_in_b_in_HSE06_percent": -2}}}, "about_the_shells": "No symmetry was imposed on the runs. The approximate point group has those of the crystal's operations that keep the nearby atoms within 0.07 Å (0.2 Å in a flexible network, if its bonds match), and the main spins and their couplings within 15%, in HSE06 or on a mesh if one was run. Spins and tensors are averaged over it, since the supercell and its k-point often have less symmetry than the defect. Where they split like nuclei by more than that, the group found is too low. A shell is the nuclei of one element that lie about as far from the defect's middle and whose principal values match within about 5% of the largest, by symmetry or by chance. Its values are their mean, and its place, neighbours and axis are those of one of them. Only the defect's own atoms, those with the most spin and the most strongly coupled are given, and none that lies nearly as close to the defect's image in the next cell. The values are for one frozen structure, whose spin can be gathered on fewer atoms than ESR finds. A real centre that hops or tunnels between like distortions shows their average, and one on another of the host's sites may differ.", "approximate_point_group": "C1", "shells": [{"nucleus": "¹⁷O", "count": 1, "role": "the defect's own and the one with the most spin in HSE06", "place_Å": "-0.61 -0.35 0.77", "neighbours": "1 Ga at 2.00 Å, 2 O at 2.05 to 2.19 Å and 1 Zr at 2.08 Å", "spin_on_each_atom": {"HSE06": 0.634, "DD-PBE0": 0.641, "r²SCAN": 0.591, "PBEsol": 0.533}, "spin_in_its_sphere_in_HSE06": {"s": 0.009, "p": 0.564}, "isotropic_a_MHz": {"HSE06": -36.9, "DD-PBE0": -36.9, "r²SCAN": -74.6, "PBEsol": -21.9}, "core's_part_of_a_in_HSE06_MHz": 94.3, "axial_b_MHz": {"HSE06": -107, "DD-PBE0": -109, "r²SCAN": -101, "PBEsol": -88.6}, "principal_values_in_HSE06_MHz": [-251, 70.8, 69.9], "axis_of_b_in_HSE06": "0.69 -0.65 -0.33", "quadrupole_coupling_eQVzz/h_MHz": {"HSE06": -8.75, "DD-PBE0": -8.93, "r²SCAN": -7.7, "PBEsol": -6.37}, "η_in_HSE06": 0.37}, {"nucleus": "⁹¹Zr", "count": 1, "role": "the defect's own", "place_Å": "0.61 0.35 -0.77", "from_the_nearest_atom_with_the_most_spin_Å": 2.08, "neighbours": "7 O at 2.05 to 2.24 Å", "spin_on_each_atom": {"HSE06": -0.015, "DD-PBE0": -0.015, "r²SCAN": -0.013, "PBEsol": -0.009}, "spin_in_its_sphere_in_HSE06": {"s": -0.003, "p": -0.001, "d": -0.012}, "isotropic_a_MHz": {"HSE06": 16.1, "DD-PBE0": 16.2, "r²SCAN": 14.8, "PBEsol": 12.5}, "axial_b_MHz": {"HSE06": -0.71, "DD-PBE0": -0.7, "r²SCAN": -0.75, "PBEsol": -0.8}, "principal_values_in_HSE06_MHz": [17.2, 16.3, 14.6], "axis_of_b_in_HSE06": "0.83 -0.13 -0.55", "quadrupole_coupling_eQVzz/h_MHz": {"HSE06": -33.1, "DD-PBE0": -33.2, "r²SCAN": -32.9, "PBEsol": -32.6}, "η_in_HSE06": 0.77}, {"nucleus": "¹⁷O", "count": 1, "place_Å": "1.03 -1.42 0.19", "from_the_nearest_atom_with_the_most_spin_Å": 2.05, "neighbours": "2 Ga at 1.86 to 1.92 Å, 1 O at 2.05 Å and 1 Zr at 2.06 Å", "spin_on_each_atom": {"HSE06": 0.256, "DD-PBE0": 0.253, "r²SCAN": 0.263, "PBEsol": 0.271}, "spin_in_its_sphere_in_HSE06": {"s": 0.008, "p": 0.232}, "isotropic_a_MHz": {"HSE06": -51.4, "DD-PBE0": -52.4, "r²SCAN": -59.6, "PBEsol": -34.6}, "core's_part_of_a_in_HSE06_MHz": 39.6, "axial_b_MHz": {"HSE06": -46.3, "DD-PBE0": -46.0, "r²SCAN": -47.2, "PBEsol": -46.5}, "principal_values_in_HSE06_MHz": [-144, -5.38, -4.83], "axis_of_b_in_HSE06": "0.89 -0.36 -0.29", "quadrupole_coupling_eQVzz/h_MHz": {"HSE06": -2.48, "DD-PBE0": -2.48, "r²SCAN": -2.37, "PBEsol": -2.46}, "η_in_HSE06": 0.39}, {"nucleus": "⁶⁹Ga", "count": 1, "place_Å": "0.71 -1.14 2.05", "from_the_nearest_atom_with_the_most_spin_Å": 2.0, "neighbours": "5 O at 1.86 to 2.00 Å", "spin_on_each_atom": {"HSE06": -0.01, "DD-PBE0": -0.01, "r²SCAN": -0.009, "PBEsol": -0.006}, "spin_in_its_sphere_in_HSE06": {"s": -0.005, "p": -0.007, "d": 0.001}, "isotropic_a_MHz": {"HSE06": -92.0, "DD-PBE0": -93.4, "r²SCAN": -83.5, "PBEsol": -66.0}, "axial_b_MHz": {"HSE06": -2.3, "DD-PBE0": -2.38, "r²SCAN": -1.98, "PBEsol": -1.22}, "principal_values_in_HSE06_MHz": [-96.6, -91.2, -88.2], "axis_of_b_in_HSE06": "0.45 0.20 0.87", "quadrupole_coupling_eQVzz/h_MHz": {"HSE06": 21.7, "DD-PBE0": 21.8, "r²SCAN": 21.1, "PBEsol": 20.9}, "η_in_HSE06": 0.38}, {"nucleus": "¹⁷O", "count": 1, "place_Å": "-2.48 0.47 1.56", "from_the_nearest_atom_with_the_most_spin_Å": 2.19, "neighbours": "3 Ga at 1.84 to 1.94 Å", "spin_on_each_atom": {"HSE06": 0.125, "DD-PBE0": 0.123, "r²SCAN": 0.144, "PBEsol": 0.159}, "spin_in_its_sphere_in_HSE06": {"s": 0.006, "p": 0.112}, "isotropic_a_MHz": {"HSE06": -45.5, "DD-PBE0": -45.9, "r²SCAN": -50.3, "PBEsol": -38.5}, "core's_part_of_a_in_HSE06_MHz": 18.9, "axial_b_MHz": {"HSE06": -22.7, "DD-PBE0": -22.4, "r²SCAN": -25.4, "PBEsol": -26.6}, "principal_values_in_HSE06_MHz": [-91.0, -23.1, -22.5], "axis_of_b_in_HSE06": "0.91 -0.20 -0.36", "quadrupole_coupling_eQVzz/h_MHz": {"HSE06": 4.62, "DD-PBE0": 4.66, "r²SCAN": 4.19, "PBEsol": 3.96}, "η_in_HSE06": 0.41}, {"nucleus": "⁶⁹Ga", "count": 1, "place_Å": "-2.62 0.39 -0.27", "from_the_nearest_atom_with_the_most_spin_Å": 2.38, "neighbours": "4 O at 1.83 to 1.89 Å", "spin_on_each_atom": {"HSE06": -0.006, "DD-PBE0": -0.006, "r²SCAN": -0.006, "PBEsol": -0.004}, "spin_in_its_sphere_in_HSE06": {"s": -0.002, "p": -0.004}, "isotropic_a_MHz": {"HSE06": -42.3, "DD-PBE0": -42.7, "r²SCAN": -40.5, "PBEsol": -31.7}, "axial_b_MHz": {"HSE06": -1.18, "DD-PBE0": -1.21, "r²SCAN": -1.08, "PBEsol": -0.56}, "principal_values_in_HSE06_MHz": [-44.6, -41.6, -40.7], "axis_of_b_in_HSE06": "0.69 0.14 0.71", "quadrupole_coupling_eQVzz/h_MHz": {"HSE06": 27.3, "DD-PBE0": 27.4, "r²SCAN": 26.8, "PBEsol": 26.4}, "η_in_HSE06": 0.3}, {"nucleus": "⁶⁹Ga", "count": 1, "place_Å": "0.78 -2.83 -1.01", "from_the_nearest_atom_with_the_most_spin_Å": 3.35, "neighbours": "6 O at 1.86 to 2.18 Å", "spin_on_each_atom": {"HSE06": -0.002, "DD-PBE0": -0.002, "r²SCAN": -0.002, "PBEsol": -0.001}, "spin_in_its_sphere_in_HSE06": {"s": -0.002, "p": -0.002, "d": 0.001}, "isotropic_a_MHz": {"HSE06": -29.7, "DD-PBE0": -29.4, "r²SCAN": -33.4, "PBEsol": -28.9}, "axial_b_MHz": {"HSE06": 0.91, "DD-PBE0": 0.9, "r²SCAN": 0.87, "PBEsol": 1.09}, "principal_values_in_HSE06_MHz": [-30.7, -30.5, -27.9], "axis_of_b_in_HSE06": "0.45 0.73 0.52", "quadrupole_coupling_eQVzz/h_MHz": {"HSE06": -25.2, "DD-PBE0": -25.4, "r²SCAN": -24.5, "PBEsol": -24.1}, "η_in_HSE06": 0.24}, {"nucleus": "¹⁷O", "count": 1, "place_Å": "2.73 -2.78 -0.78", "from_the_nearest_atom_with_the_most_spin_Å": 4.41, "neighbours": "3 Ga at 1.81 to 1.97 Å", "spin_on_each_atom": {"HSE06": 0.023, "DD-PBE0": 0.022, "r²SCAN": 0.031, "PBEsol": 0.039}, "spin_in_its_sphere_in_HSE06": {"s": 0.002, "p": 0.02}, "isotropic_a_MHz": {"HSE06": -13.5, "DD-PBE0": -13.3, "r²SCAN": -16.4, "PBEsol": -16.2}, "core's_part_of_a_in_HSE06_MHz": 3.31, "axial_b_MHz": {"HSE06": -4.31, "DD-PBE0": -4.14, "r²SCAN": -5.46, "PBEsol": -6.58}, "principal_values_in_HSE06_MHz": [-22.1, -9.22, -9.1], "axis_of_b_in_HSE06": "0.65 -0.55 -0.53", "quadrupole_coupling_eQVzz/h_MHz": {"HSE06": 6.53, "DD-PBE0": 6.53, "r²SCAN": 6.31, "PBEsol": 6.23}, "η_in_HSE06": 0.19}], "agreement_between_methods": {"about": "Each is against HSE06. The overlap is 1 − Σ|s − s′|/Σ(|s| + |s′|) over all atoms, and is 1 where their spins are the same. The counts and the mean are over the shells above that have a principal value of 5 MHz or more in HSE06, and the mean is of the changes' sizes, in the principal value whose axis lies nearest to that of HSE06's largest. DD-PBE0 has nearly HSE06's share of exact exchange in this host, so their agreement is little test.", "DD-PBE0": {"overlap_of_the_atoms'_spins": 0.99, "shells_with_the_same_sign_of_a": "8 of 8", "same_strongest_shell": true, "mean_change_in_the_largest_principal_value_percent": 1}, "r²SCAN": {"overlap_of_the_atoms'_spins": 0.96, "shells_with_the_same_sign_of_a": "8 of 8", "same_strongest_shell": true, "mean_change_in_the_largest_principal_value_percent": 11}, "PBEsol": {"overlap_of_the_atoms'_spins": 0.91, "shells_with_the_same_sign_of_a": "8 of 8", "same_strongest_shell": true, "mean_change_in_the_largest_principal_value_percent": 18}}, "host_crystal": {"space_group": "C2/m", "primitive_cell_Å": ["0.0000 3.0398 0.0000", "-1.3888 0.0000 5.6410", "6.1283 -1.5199 0.0022"], "supercell_matrix": [[-2, -2, -1], [-4, 1, 0], [1, -1, -2]], "nearest_image_Å": 12.6}, "run_times": ["a rough start in PBEsol or PBEsol+U, an HSE06 relaxation, and the couplings in HSE06 and then in the three other methods, in VASP (171 atoms): 10,260 s on 32 vCPUs (Intel Xeon)."]}